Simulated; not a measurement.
{"formula": "C14H12MnNO3", "space_group": "P-1", "property": "electric field gradients and quadrupole couplings", "method": {"name": "r²SCAN+rVV10", "program": "dft", "known_error": "In our tests on 74 crystals, 83 quadrupole couplings of various elements lay typically 10% from the measured ones, and within 25% four times in five, though small ones can be far off."}, "notes": ["The gradients are for atoms at rest. Vzz is the tensor's principal value of largest size. A coupling is the size of eQVzz/h, for the isotope's tabulated quadrupole moment Q (Stone, IAEA, INDC(NDS)-0833, 2021). A site's number counts its element's sites in the structure's order.", "Our tests had no ²H, and no ¹⁴N in a molecule. Where water or a CH₃, NH₃ or NH₄ group turns, a measured coupling is an average, and can be far smaller.", "The remaining notes are on the crystal's structure and ground state.", "In a crystal of molecules, the gap in r²SCAN+rVV10 was typically 35 to 45% narrower than by G₀W₀ in our tests."], "caution": "Some of these results are doubtful; see the notes after them.", "structure": {"cell": {"a": 6.826, "b": 7.001, "c": 13.076, "alpha": 80.15, "beta": 81.41, "gamma": 89.2}, "sites": [["N", "2i", 0.2221, 0.2237, 0.1569], ["H", "2i", 0.0156, 0.059, 0.3618], ["H", "2i", 0.0653, 0.6085, 0.143], ["H", "2i", 0.096, 0.9595, 0.1391], ["H", "2i", 0.1331, 0.3281, 0.0088], ["H", "2i", 0.1621, 0.1607, 0.7113], ["H", "2i", 0.214, 0.7918, 0.4603], ["H", "2i", 0.2286, 0.9462, 0.2477], ["H", "2i", 0.3069, 0.4766, 0.0487], ["H", "2i", 0.3233, 0.1816, 0.5279], ["H", "2i", 0.3478, 0.491, 0.4043], ["H", "2i", 0.3584, 0.9726, 0.1191], ["H", "2i", 0.3837, 0.256, 0.0075], ["Mn", "2i", 0.2403, 0.6775, 0.7547], ["C", "2i", 0.0023, 0.7917, 0.6727], ["C", "2i", 0.0233, 0.4996, 0.2116], ["C", "2i", 0.0931, 0.3039, 0.2268], ["C", "2i", 0.0837, 0.4658, 0.6901], ["C", "2i", 0.0999, 0.6467, 0.6182], ["C", "2i", 0.1694, 0.2969, 0.6569], ["C", "2i", 0.1998, 0.6554, 0.5144], ["C", "2i", 0.2253, 0.014, 0.1667], ["C", "2i", 0.2626, 0.3273, 0.0498], ["C", "2i", 0.2441, 0.7852, 0.8668], ["C", "2i", 0.2591, 0.3095, 0.5551], ["C", "2i", 0.2738, 0.4878, 0.484], ["C", "2i", 0.4134, 0.4987, 0.7933], ["C", "2i", 0.4283, 0.8377, 0.6809], ["O", "2i", 0.2498, 0.8553, 0.9406], ["O", "2i", 0.4492, 0.0573, 0.3674], ["O", "2i", 0.4744, 0.6211, 0.1849]], "relaxed_in": "r²SCAN+rVV10", "starting_structure": "a measured one from the Crystallography Open Database"}, "values": {"sites": {"N": {"Vzz_1e21_V_per_m2": -10.4, "asymmetry": 0.04, "isotope": "14N", "quadrupole_coupling_size_MHz": 5.13, "highest_NQR_line_MHz": 3.9}, "H1": {"Vzz_1e21_V_per_m2": 2.99, "asymmetry": 0.08, "isotope": "2H", "quadrupole_coupling_size_MHz": 0.207, "highest_NQR_line_MHz": 0.159}, "H2": {"Vzz_1e21_V_per_m2": 2.99, "asymmetry": 0.09, "isotope": "2H", "quadrupole_coupling_size_MHz": 0.207, "highest_NQR_line_MHz": 0.16}, "H3": {"Vzz_1e21_V_per_m2": 2.66, "asymmetry": 0.07, "isotope": "2H", "quadrupole_coupling_size_MHz": 0.184, "highest_NQR_line_MHz": 0.141}, "H4": {"Vzz_1e21_V_per_m2": 2.66, "asymmetry": 0.07, "isotope": "2H", "quadrupole_coupling_size_MHz": 0.184, "highest_NQR_line_MHz": 0.141}, "H5": {"Vzz_1e21_V_per_m2": 2.87, "asymmetry": 0.07, "isotope": "2H", "quadrupole_coupling_size_MHz": 0.198, "highest_NQR_line_MHz": 0.152}, "H6": {"Vzz_1e21_V_per_m2": 2.9, "asymmetry": 0.07, "isotope": "2H", "quadrupole_coupling_size_MHz": 0.201, "highest_NQR_line_MHz": 0.154}, "H7": {"Vzz_1e21_V_per_m2": 2.8, "asymmetry": 0.06, "isotope": "2H", "quadrupole_coupling_size_MHz": 0.194, "highest_NQR_line_MHz": 0.148}, "H8": {"Vzz_1e21_V_per_m2": 2.76, "asymmetry": 0.06, "isotope": "2H", "quadrupole_coupling_size_MHz": 0.191, "highest_NQR_line_MHz": 0.146}, "H9": {"Vzz_1e21_V_per_m2": 2.88, "asymmetry": 0.06, "isotope": "2H", "quadrupole_coupling_size_MHz": 0.199, "highest_NQR_line_MHz": 0.153}, "H10": {"Vzz_1e21_V_per_m2": 2.89, "asymmetry": 0.07, "isotope": "2H", "quadrupole_coupling_size_MHz": 0.2, "highest_NQR_line_MHz": 0.153}, "H11": {"Vzz_1e21_V_per_m2": 2.79, "asymmetry": 0.07, "isotope": "2H", "quadrupole_coupling_size_MHz": 0.193, "highest_NQR_line_MHz": 0.148}, "H12": {"Vzz_1e21_V_per_m2": 2.77, "asymmetry": 0.08, "isotope": "2H", "quadrupole_coupling_size_MHz": 0.191, "highest_NQR_line_MHz": 0.147}, "Mn": {"Vzz_1e21_V_per_m2": 7.09, "asymmetry": 0.4, "Vzz_axis": "at 45° to its shortest bond (to C)", "isotope": "55Mn", "quadrupole_coupling_size_MHz": 56.6, "highest_NQR_line_MHz": 16.5}, "C1": {"Vzz_1e21_V_per_m2": 0.99, "asymmetry": 0.83}, "C2": {"Vzz_1e21_V_per_m2": 0.92, "asymmetry": 0.86}, "C3": {"Vzz_1e21_V_per_m2": 2.99, "asymmetry": 0.52}, "C4": {"Vzz_1e21_V_per_m2": 2.8, "asymmetry": 0.26}, "C5": {"Vzz_1e21_V_per_m2": 2.7, "asymmetry": 0.27}, "C6": {"Vzz_1e21_V_per_m2": 2.36, "asymmetry": 0.46}, "C7": {"Vzz_1e21_V_per_m2": 2.52, "asymmetry": 0.42}, "C8": {"Vzz_1e21_V_per_m2": 2.96, "asymmetry": 0.19}, "C9": {"Vzz_1e21_V_per_m2": 2.9, "asymmetry": 0.19}, "C10": {"Vzz_1e21_V_per_m2": -6.22, "asymmetry": 0.08}, "C11": {"Vzz_1e21_V_per_m2": 3.01, "asymmetry": 0.14}, "C12": {"Vzz_1e21_V_per_m2": 2.8, "asymmetry": 0.17}, "C13": {"Vzz_1e21_V_per_m2": -6.39, "asymmetry": 0.11}, "C14": {"Vzz_1e21_V_per_m2": -6.37, "asymmetry": 0.1}, "O1": {"Vzz_1e21_V_per_m2": -0.84, "asymmetry": 0.16, "isotope": "17O", "quadrupole_coupling_size_MHz": 0.518, "highest_NQR_line_MHz": 0.155}, "O2": {"Vzz_1e21_V_per_m2": -0.92, "asymmetry": 0.75, "isotope": "17O", "quadrupole_coupling_size_MHz": 0.572, "highest_NQR_line_MHz": 0.158}, "O3": {"Vzz_1e21_V_per_m2": 0.93, "asymmetry": 0.85, "isotope": "17O", "quadrupole_coupling_size_MHz": 0.573, "highest_NQR_line_MHz": 0.155}}}, "ground_state": {"method": "r²SCAN+rVV10", "program": "dft", "energy_above_hull_meV_per_atom": 242, "magnetic_order": "none"}, "notes_on_the_results": {"notes": ["By Löwdin's projections, Mn's d orbitals hold 5.97 electrons, and dxy + dx²−y² − (dxz + dyz)/2 − dz² is +0.26, with z along the axis of Vzz. These counts move charge from anions to cations, so they compare only between sites with like neighbours, and to about 0.03 electron. A positive imbalance makes Vzz more positive, but uneven p orbitals, which aren't counted, often outweigh it.", "Where the asymmetry is near 1, Vzz's sign and axis say little.", "The remaining notes are on the crystal's structure and ground state.", "Its volume ends 5% smaller than in the measured structure from which it began. The calculation leaves out thermal and zero-point expansion."]}, "run_times": {"this_property": ["r²SCAN+rVV10 single point with electric field gradients (62 atoms, 80 k-points): 63 s on 16 vCPUs (Intel Xeon).", "r²SCAN+rVV10 single point (62 atoms, 80 k-points): 78 s on 16 vCPUs (Intel Xeon).", "Together these used 38 vCPU-minutes."]}}